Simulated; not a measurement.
{"formula": "YBO3", "space_group": "R-3c", "property": "phonon spectrum", "method": {"name": "harmonic phonons by finite displacements in r²SCAN", "program": "The DFT code for the forces and phonopy 4.13 for the interpolation, with our own scripts for the force constants and sums", "known_error": "In our tests of r²SCAN on insulators without moments, the highest optical frequency at Γ, without any longitudinal shift, was typically 1.3% from the measured one (91 crystals) and the entropy at 298 K 1.2% (62), with nine in ten within about 6 and 4%, but one soft polar mode was 30% too low."}, "notes": ["The force constants are from frozen waves at 8 distinct wavevectors, on a superlattice that is at least 15 Å across.", "The LO–TO splitting is from Born charges and ε∞ found by perturbation theory with r²SCAN.", "The optical frequencies at Γ are without the shift of the longitudinal modes.", "The sums over the modes are given whether or not the crystal survives to each temperature, and leave out anharmonicity and thermal expansion.", "An instability between the calculated wavevectors could be missed, as could a weak one to a uniform strain.", "The Debye temperature is that of a Debye spectrum with the same mean frequency, and can lie far from the usual one, which rests on the sound waves.", "The dispersion's lines are in the reciprocal axes of the conventional cell, and run from Γ up to the wave that doubles the primitive cell. A point with * is interpolated, which is least sure for the lowest branches, and can make a real mode imaginary. At ζ = 0 the longitudinal modes have their shift for that direction.", "Wavevectors q are in the reciprocal axes of the conventional cell.", "The remaining notes are on the crystal's structure and ground state.", "The gap in r²SCAN is typically 20 to 30% too narrow, by our tests."], "structure": {"cell": {"a": 4.975, "c": 16.631}, "sites": [["Y", "6b", 0, 0, 0], ["B", "6a", 0, 0, 0.25], ["O", "18e", 0.277, 0, 0.25]], "relaxed_in": "r²SCAN", "starting_structure": "a calculated one from the Alexandria database"}, "values": {"has_imaginary_modes": false, "highest_frequency_cm-1": 1370, "optical_frequencies_at_gamma_cm-1": [108, 108, 150, 197, 197, 204, 204, 244, 264, 304, 304, 320, 367, 367, 444, 612, 612, 622, 622, 726, 754, 932, 936, 1217, 1217, 1242, 1242], "highest_longitudinal_frequency_at_gamma_cm-1": 1370, "frequencies_at_zone_boundary_cm-1": {"q = (0, 1/2, 1)": [32, 91, 116, 125, 141, 159, 197, 200, 205, 238, 258, 278, 324, 337, 338, 348, 382, 394, 590, 611, 613, 645, 737, 739, 937, 939, 1244, 1246, 1254, 1338], "q = (0, 0, 3/2)": [103, 103, 103, 103, 173, 173, 195, 195, 195, 195, 232, 232, 337, 337, 337, 337, 442, 442, 617, 617, 617, 617, 771, 771, 934, 934, 1229, 1229, 1229, 1229], "q = (1/2, 0, 1/2)": [108, 108, 127, 127, 162, 162, 173, 173, 233, 233, 242, 242, 339, 339, 342, 342, 384, 384, 598, 598, 632, 632, 737, 737, 937, 937, 1244, 1244, 1304, 1304]}, "dispersion_cm-1": {"(ζ, 0, 0)": {"ζ = 0": [0, 0, 0, 108, 127, 150, 197, 204, 204, 215, 244, 264, 304, 320, 367, 367, 422, 444, 612, 622, 622, 622, 726, 754, 932, 936, 1217, 1242, 1242, 1370], "ζ = 3/4": [71, 78, 110, 138, 151, 153, 194, 201, 214, 216, 239, 262, 319, 337, 345, 347, 402, 416, 603, 612, 625, 628, 747, 750, 935, 936, 1235, 1237, 1270, 1282], "ζ = 3/2": [32, 91, 116, 125, 141, 159, 197, 200, 205, 238, 258, 278, 324, 337, 338, 348, 382, 394, 590, 611, 613, 645, 737, 739, 937, 939, 1244, 1246, 1254, 1338]}, "(ζ, ζ, 0)": {"ζ = 0": [0, 0, 0, 108, 127, 150, 197, 204, 204, 215, 244, 264, 304, 320, 367, 367, 422, 444, 612, 622, 622, 622, 726, 754, 932, 936, 1217, 1242, 1242, 1370], "ζ = 1/3*": [72, 95, 130, 133, 145, 160, 185, 193, 233, 240, 252, 256, 330, 337, 339, 344, 378, 379, 601, 602, 627, 628, 737, 737, 938, 938, 1245, 1248, 1302, 1306], "ζ = 1/2": [32, 91, 116, 125, 141, 159, 197, 200, 205, 238, 258, 278, 324, 337, 338, 348, 382, 394, 590, 611, 613, 645, 737, 739, 937, 939, 1244, 1246, 1254, 1338]}, "(0, 0, ζ)": {"ζ = 0": [0, 0, 0, 108, 108, 187, 197, 197, 204, 204, 244, 264, 304, 304, 367, 367, 444, 445, 612, 612, 622, 622, 754, 788, 932, 936, 1217, 1217, 1242, 1242], "ζ = 3/4*": [55, 55, 95, 115, 115, 191, 191, 203, 205, 205, 226, 254, 313, 313, 359, 359, 442, 445, 613, 613, 621, 621, 759, 783, 933, 936, 1220, 1220, 1239, 1239], "ζ = 3/2": [103, 103, 103, 103, 173, 173, 195, 195, 195, 195, 232, 232, 337, 337, 337, 337, 442, 442, 617, 617, 617, 617, 771, 771, 934, 934, 1229, 1229, 1229, 1229]}}, "density_of_states": {"bin_width_cm-1": 100, "percent_of_modes": [6, 19, 15, 18, 2, 2, 12, 7, 0, 7, 0, 0, 11, 3]}, "mean_frequency_cm-1": 503, "mean_frequency_by_element_cm-1": {"Y": 177, "B": 895, "O": 480}, "debye_temperature_of_the_mean_frequency_K": 964, "widest_gap_cm-1": 278, "branch_groups": [{"branches": 12, "range_cm-1": [0, 278], "kinetic_energy_percent": {"O": 50, "Y": 44}}, {"branches": 4, "range_cm-1": [304, 367], "kinetic_energy_percent": {"O": 80, "Y": 12}}, {"branches": 2, "range_cm-1": [375, 445], "kinetic_energy_percent": {"O": 77, "B": 16}}, {"branches": 4, "range_cm-1": [590, 645], "kinetic_energy_percent": {"O": 92}}, {"branches": 2, "range_cm-1": [727, 788], "kinetic_energy_percent": {"B": 73, "O": 26}}, {"branches": 2, "range_cm-1": [932, 939], "kinetic_energy_percent": {"O": 100}}, {"branches": 4, "range_cm-1": [1217, 1370], "kinetic_energy_percent": {"B": 74, "O": 26}}], "zero_point_energy_meV_per_atom": 93.5, "vibrational_free_energy_meV_per_atom": {"50 K": 93, "100 K": 92, "200 K": 84, "298 K": 70, "600 K": -6, "1000 K": -156}, "vibrational_entropy_J_per_K_mol_atoms": {"50 K": 1.1, "100 K": 4.3, "200 K": 11.1, "298 K": 16.9, "600 K": 30.2, "1000 K": 41.7}, "isochoric_heat_capacity_J_per_K_mol_atoms": {"50 K": 2.6, "100 K": 7.0, "200 K": 12.8, "298 K": 16.2, "600 K": 21.3, "1000 K": 23.4}, "isochoric_specific_heat_at_298_K_J_per_g_K": 0.55, "mean_on_site_force_constant_N_per_m": {"Y": 217, "B": 614, "O": 311}, "rms_displacement_along_one_axis_at_298_K_Å": {"Y": 0.076, "B": 0.077, "O": 0.094}, "rms_displacement_along_one_axis_at_0_K_Å": {"Y": 0.037, "B": 0.053, "O": 0.059}, "rms_displacement_by_axis_at_298_K_Å": {"Y": {"c": 0.072, "perpendicular to c": 0.078}, "B": {"c": 0.085, "perpendicular to c": 0.073}, "O": {"c": 0.106, "perpendicular to c": 0.088}}}, "ground_state": {"method": "r²SCAN", "program": "dft", "energy_above_hull_meV_per_atom": 32, "magnetic_order": "none"}, "notes_on_the_results": {"notes": ["The zone's boundary is listed only where a wave doubles the cell. The softest mode there has 77% of its kinetic energy on Y and 22% on O, and moves the atoms mostly perpendicular to c. Y moves furthest.", "The remaining notes are on the crystal's structure and ground state.", "The crystal lies 32 meV per atom above another structure of this formula, one from the Materials Project in space group Cmcm."]}, "run_times": {"this_property": ["r²SCAN single point, 30 runs: from 13 s (10 atoms, 128 k-points) to 49 s (20 atoms, 64 k-points) on 4 vCPUs (Intel Xeon), summing to 15 min.", "r²SCAN single point, 33 runs (40 atoms, 32 k-points): 8 to 32 s each on 16 vCPUs, summing to 10 min.", "r²SCAN DFPT permittivity and Born charges with their ground state (10 atoms, 108 k-points, further k-points of its own for the field's response): 8 s on 16 vCPUs (Intel Xeon).", "phonopy, phonon spectrum and thermal properties from given force constants (10 atoms): 3 s on 4 vCPUs (Intel Xeon).", "phonopy, phonon density of states from given force constants (10 atoms): 2 s on 4 vCPUs (Intel Xeon).", "phonopy, phonon dispersion from given force constants (10 atoms): 1 s on 4 vCPUs (Intel Xeon).", "Together these used 3.8 vCPU-hours."]}}